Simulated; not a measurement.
{"step": "cyclo[CH2CH2CH2CH2CH2CH]* → cyclo[CH2CH2CH2CH2CHCH]* + H*", "face": "W(110)", "about": "Part of a network of reactions for the thermal atomic layer deposition of W on itself. The slab was cut from the crystal at rev-vdW-DF2's lattice (a = 3.172 Å), and is 6.7 Å thick, with its lowest 50% of atoms held. In rev-vdW-DF2's tests of this slab with Cl, CO and an adatom, a finer k-mesh than the energies' moved an energy of adsorption by up to 0.04 eV (2.1%), a wider cell (where the site was the same) by 0.010 eV (0.5%), and more held layers by 0.02 eV (0.8%), where the percentages are of those energies' mean size.", "method": "Plane-wave PAW DFT in our DFT code. rev-vdW-DF2 made the structures and vibrations, from starts that learned potentials proposed, and r²SCAN+rVV10, optB88-vdW and RPBE are single points on those structures. optB88-vdW is close kin to rev-vdW-DF2, so their agreement shows little, and RPBE has no dispersion, so it binds large fragments too weakly. A star marks what is adsorbed. Each fragment is alone in its cell on a clean face, where a film that grows is crowded and rough. Energies are electronic, with no zero-point energy unless they say so. The slab is W64, with its lowest 32 atoms held, in a cell of 1.14 nm² by 25 Å, with a dipole correction. Its k-mesh is 3×3 for structures and 3×3 for energies, which are extrapolated from a Gaussian smearing of 0.2 eV. Each energy had a search for lower electronic states. rev-vdW-DF2's also tested for a magnet, and the other methods have spin only where it found one. Wavenumbers are with the slab held still, so by the reduced mass the stretch of a bond to one of its atoms is too low, by up to about half where that atom is much the lighter. Reactants and products are each at their lowest found, and apart, from runs that aren't among those timed here. Atoms count as bonded within 1.22 times the sum of their covalent radii plus 0.1 Å, and hollows of different stacking aren't told apart.", "search": "The learned potential PET-MAD began 18 scans and 40 guesses with the bonds half made, and refined the lowest, which it also tried at 24 other places. Another learned potential climbed from 32 copies of the lowest tops. DFT tried 4 of the lowest paths, and a lower one may exist. Moves between sites and conformers are taken to be faster than the step. One calculator jumped between all these structures, which is the likely cause of any warning on its trajectory's energy.", "known_errors": ["Against 15 barriers of small molecules on Ru, Rh, Ir and NiAl, derived from measurements (three are those of functionals that match molecular beams, one of them RPBE), the mean absolute error was 0.41 eV (46% of the mean size) in rev-vdW-DF2, 0.50 (55%) in r²SCAN+rVV10, 0.35 (39%) in optB88-vdW and 0.16 (18%) in RPBE. On average rev-vdW-DF2 put the 7 from the gas 0.56 eV (77%) too low, the 5 splittings on the surface 0.29 eV (31%) too low and the 3 recombinations 0.28 eV (22%) too high. In rev-vdW-DF2, 29 differences between them of over 0.2 eV (0.87 on average) were 58% off, and 86% had the right sign. So rev-vdW-DF2 missed our pass mark (0.2 eV and 25%, with differences under 50% off and 85% right in sign). RPBE met it. Trends between faces are barely tested. No measured case had a halogen, a precursor or a large ligand, or was on Mo or a silicide.", "A random 162 steps were searched again on PET-MAD alone, about three times as hard and from another seed. In rev-vdW-DF2 its top was over 0.1 eV lower (about 14% of a typical barrier) in 24, and that much higher in 11. Only 10 of the lower ones were converged saddles that lead to the products, and those were at most 0.5 eV lower.", "As a test of the program alone, VASP made r²SCAN+rVV10 single points on the same structures for 1099 steps of smaller fragments without spin. Its barriers differed from our DFT code's by a mean 0.004 eV (0.6% of their mean size), and by at most 0.03."], "outcome": "The top is a saddle that was converged on DFT's forces, with a negative curvature along its mode. DFT relaxations from its two sides gave the structures before and after it. Those could stop at 0.05 eV/Å, so either may be a shelf and no true minimum.", "top_above_the_reactants_eV": {"rev-vdW-DF2": 0.21, "r²SCAN+rVV10": 0.1, "optB88-vdW": 0.37, "RPBE": 0.45, "range": "0.35 eV, 124% of their mean size (0.27 eV without RPBE)"}, "reaction_energy_eV": {"rev-vdW-DF2": -0.86, "r²SCAN+rVV10": -1.11, "optB88-vdW": -0.68, "RPBE": -0.56, "range": "0.55 eV, 69% of their mean size (0.43 eV without RPBE)", "signs": "agree"}, "rates": {"about": "By transition-state theory, at kT/h over the highest in free energy of the top and the two sides, with no tunnelling, diffusion or count of equivalent paths. Where two fragments meet, a constant is per site, and is to be multiplied by both coverages. The adsorbate's atoms vibrate harmonically on a rigid slab, with imaginary modes and those under 50 cm⁻¹ raised to that, which understates the entropy of what is loosely bound.", "°C": [200, 300, 400], "forward": {"rev-vdW-DF2_zero_point_change_to_the_top_eV": -0.16, "rev-vdW-DF2_prefactor_over_the_top_at_300_°C_per_s": "3.2e+12", "log10_rate_constant_per_s": {"rev-vdW-DF2": [11.9, 12.0, 12.2], "r²SCAN+rVV10": [13.0, 13.0, 13.0], "optB88-vdW": [10.2, 10.7, 11.0], "RPBE": [9.4, 10.0, 10.4], "range": [3.6, 3.0, 2.6], "range_without_RPBE": [2.8, 2.3, 2.0]}}, "backward": {"rev-vdW-DF2_zero_point_change_to_the_top_eV": 0.03, "rev-vdW-DF2_prefactor_over_the_top_at_300_°C_per_s": "1.3e+13", "log10_rate_constant_per_s": {"rev-vdW-DF2": [1.4, 3.5, 5.0], "r²SCAN+rVV10": [-0.2, 2.3, 3.9], "optB88-vdW": [1.6, 3.7, 5.1], "RPBE": [2.0, 4.0, 5.4], "range": [2.2, 1.7, 1.5], "range_without_RPBE": [1.8, 1.4, 1.2]}}}, "in_rev-vdW-DF2": {"apart": {"cyclo[CH2CH2CH2CH2CH2CH]*": "C to 2 W; H to 1 W (×2)", "cyclo[CH2CH2CH2CH2CHCH]*": "C to 2 W; H to 1 W (×3); C to 3 W; C to 1 W", "H*": "H to 3 W"}, "along_the_path": {"before": {"eV_against_the_top_on_the_structures_mesh": -0.14, "parting_C3–H5_Å": 1.17, "bonded": "C to 3 W; H to 1 W (×3); C to 1 W (×2)"}, "top": {"eV_against_the_top_on_the_structures_mesh": 0.0, "parting_C3–H5_Å": 1.46, "bonded": "C to 3 W; H to 1 W (×3); C to 1 W (×2)"}, "after": {"eV_against_the_top_on_the_structures_mesh": -0.96, "parting_C3–H5_Å": 2.77, "bonded": "C to 3 W; H to 1 W (×3); C to 2 W; H to 3 W; C to 1 W"}}, "at_the_top": {"bonds_to_the_slab_Å": {"C1–W(s)": [2.38, 2.42, 2.58], "H2–W(s)": [2.08], "C3–W(s)": [2.34], "H5–W(s)": [1.82], "C15–W(s)": [2.56], "H17–W(s)": [2.02]}, "own_bonds_Å": {"C1–H2": 1.16, "C1–C3": 1.52, "C3–C6": 1.53, "C6–C9": 1.53, "C9–C12": 1.52, "C1–C15": 1.54, "C12–C15": 1.53, "C15–H17": 1.16}, "bader_charge_e": -0.63, "bader_charges_e": {"C1": -0.39, "C3": -0.15, "C6": 0.05, "C9": 0.05, "C12": 0.05, "C15": -0.03}, "work_function_eV": {"clean": 5.02, "with_it": 4.0}, "d_band_centre_of_the_bonded_atoms_when_clean_eV": 0.0, "largest_move_of_a_slab_atom_Å": 0.12, "wavenumbers_cm-1": "911i 58 78 121 152 194 231 327 357 430 447 485 575 644 749 763 854 857 882 946 1014 1026 1056 1072 1088 1121 1161 1179 1221 1232 1271 1276 1302 1315 1316 1330 1425 1436 1439 1530 1752 2246 2312 2903 2907 2924 2926 2947 2971 2973 2978", "structure_Å": "C1 0.00 0.00 1.88; H2 -0.15 -1.14 1.99; C3 1.40 0.26 2.39; H4 1.85 -0.70 2.71; H5 2.55 0.53 1.53; C6 1.63 1.35 3.44; H7 1.76 2.32 2.93; H8 2.57 1.13 3.96; C9 0.45 1.46 4.40; H10 0.30 0.52 4.95; H11 0.65 2.25 5.14; C12 -0.80 1.81 3.59; H13 -1.67 2.00 4.23; H14 -0.61 2.74 3.02; C15 -1.16 0.68 2.62; H16 -1.74 -0.11 3.13; H17 -1.99 1.15 1.95; W(s) -0.36 -1.76 0.03; W(s) -1.30 0.83 0.07; W(s) 1.44 0.82 0.12"}}, "run_times": ["a search for a fragment's poses with the learned potential PET-MAD (81 atoms): 470 s on 16 vCPUs (AMD EPYC).", "a search for a step's saddles with the learned potential PET-MAD (81 atoms): 1,041 s on 16 vCPUs (Intel Xeon).", "rev-vdW-DF2 search for a saddle and its ends in our DFT code, with the learned potential PET-MAD choosing the steps, 2 runs (81 atoms): 1,168 to 2,012 s each on 16 vCPUs (Intel Xeon).", "rev-vdW-DF2 relaxation of a slab in our DFT code (64 atoms): 78 s on 16 vCPUs (Intel Xeon).", "rev-vdW-DF2 single point on a slab in our DFT code, with a search for lower electronic states, 3 runs (64 to 81 atoms): 122 to 344 s each on 16 vCPUs (AMD EPYC, Intel Xeon).", "r²SCAN+rVV10 single point on a slab in our DFT code, with a search for lower electronic states, 2 runs (64 to 81 atoms): 151 to 815 s each on 16 vCPUs (AMD EPYC, Intel Xeon).", "optB88-vdW single point on a slab in our DFT code, with a search for lower electronic states, 2 runs (64 to 81 atoms): 45 to 167 s each on 16 vCPUs (AMD EPYC, Intel Xeon).", "RPBE single point on a slab in our DFT code, with a search for lower electronic states, 2 runs (64 to 81 atoms): 29 to 69 s each on 16 vCPUs (AMD EPYC).", "searches for saddles and their ends with a learned potential, and not DFT (81 atoms): 21 s on one shared H100.", "rev-vdW-DF2 force constants of an adsorbate by finite differences in our DFT code, 3 runs (81 atoms): 1,368 to 3,426 s each on 16 vCPUs (AMD EPYC, Intel Xeon)."]}